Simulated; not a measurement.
{"material": "HfVP", "space_group": "Pnma (62)", "method": "Plane-wave PAW DFT in our DFT code, on a perfect, fully ordered crystal, which may really be disordered, or stable only at another pressure or temperature. The main method, r²SCAN, relaxed it at 0 K within its space group, and searched its primitive cell for a lower electronic or magnetic state. Its Fermi surface is in r²SCAN, PBEsol, LAK (the meta-GGA of Lebeda, Aschebrock and Kümmel), HSE06 and r²SCAN with spin–orbit coupling, all from that structure and any moments, with no further search. Spin–orbit coupling is left out unless it's named. The interpolated bands were cut into sheets at a row of energies, for a thermal mean at 295 K, and Chambers's formula was summed over the electrons' semiclassical orbits on them, without magnetic breakdown. Except in any section on phonons, the scattering isn't calculated. Every state is assumed to have either the same mean free path λ or the same relaxation time, whose size then cancels from the weak-field Hall coefficient. In r²SCAN with spin–orbit coupling the sheets are the program's coarser ones, since the run with the usual ones failed. The Hall tensors for assumed scattering in r²SCAN with spin–orbit coupling, at 295 K, and any bands' parts of them, come instead from further runs, in which our own code summed the weak-field limit of Chambers's formula over the sheets' triangles, with no orbits. Those sheets were cut at the usual accuracy, though in r²SCAN with spin–orbit coupling without the program's optional refinement.", "definitions": "The Hall tensor R is that of E = (R B) × J, and is negative for electrons. Its mean is a third of its trace. The Hall density is 1/|eR|, from that mean, and counts the carriers only for a single round pocket. ρλ is the resistivity times an equal path, and its mean is that of the mean conductivity. The Hall mobility is the size of the mean R over the mean resistivity, so in an anisotropic metal it mixes directions. It's left out where the anisotropy is extreme, or puts it above the mobility for every choice of axes. The ballistic conductance is per area of the named plane. x lies along a, y in the plane of a and b, and z at right angles to both.", "tests": "Our tests, as shares of a Hall tensor's largest component (or of 0.5e-10 m³/C, if that is more), for assumed scattering: in the main method, finer meshes and sheets moved about 4,000 metals' tensors at 0 K by a median 0.3%, about one in 100 by over 10%, and the worst by 56%. Our own sum over the triangles stands in for the orbits where the usual sheets failed, where ρλ differs over tenfold between directions, or where the tensors at 0 and 295 K lie very far apart. In PBEsol, VASP with BoltzTraP2 repeated 131 cells of up to 8 atoms within a median 2.5% for equal paths and 5% for equal times, though a tenth were over about 20% off, and the worst 73%. The finer settings moved the mean transverse magnetoresistance at 100 T nm by a median 0.3% of itself and up to 20%, where it's over 0.001%. HSE06's k-mesh is twice as coarse as the others', and neither it nor the phonons' meshes were tested.", "lab_check": "Our Hall coefficients missed their lab check, which was fixed beforehand for equal paths. In 15 nonmagnetic compounds at room temperature, two of them silicides and none an aluminide, the main method's differed from the measured ones by a median 59%, with one sign wrong, and 5 of 14 elements' signs were wrong too. For equal times the compounds' differed by 57%, with no sign wrong. With the phonons' own scattering they differed by 39%, with no sign wrong, in the 14 that gave a value. Most of the measurements are of films or were read off figures, and three doubtful ones were left out. Other studies of three of our worst misses, which we looked for only afterwards, differ from those used by up to tenfold and lie nearer to ours, so these figures may overstate our errors up to twofold.", "series": ["Crystals in Pnma with 4 P, 4 V and 4 X in the primitive cell: Hall coefficients", "Crystals in Pnma with 4 Hf, 4 P and 4 X in the primitive cell: Hall coefficients"], "doubts": ["Some of these results are doubtful; see the notes after them."], "with_the_phonons'_scattering": "Its phonons weren't calculated, so its stability is unchecked too.", "Hall_coefficient_at_295_K_for_assumed_scattering_1e-10_m3_C": {"r²SCAN": {"equal_mean_free_paths": {"field along a": 0.742, "field along b": 2.21, "field along c": -5.58, "mean": -0.877}, "equal_relaxation_times": {"field along a": 0.784, "field along b": -2.66, "field along c": -5.99, "mean": -2.62}}, "PBEsol": {"equal_mean_free_paths": {"field along a": -0.416, "field along b": 1.65, "field along c": -4.51, "mean": -1.09}, "equal_relaxation_times": {"field along a": -0.418, "field along b": -1.7, "field along c": -5.78, "mean": -2.63}}, "LAK": {"equal_mean_free_paths": {"field along a": 1.14, "field along b": 2.35, "field along c": -5.32, "mean": -0.612}, "equal_relaxation_times": {"field along a": 1.04, "field along b": -3.88, "field along c": -6.07, "mean": -2.97}}, "HSE06": {"equal_mean_free_paths": {"field along a": 1.8, "field along b": 2.79, "field along c": -5.07, "mean": -0.157}, "equal_relaxation_times": {"field along a": 0.945, "field along b": -6.55, "field along c": -6.37, "mean": -3.99}}, "r²SCAN with spin–orbit coupling": {"equal_mean_free_paths": {"field along a": 2.06, "field along b": 1.22, "field along c": -4.39, "mean": -0.369}, "equal_relaxation_times": {"field along a": 1.68, "field along b": -4.47, "field along c": -4.39, "mean": -2.39}}}, "its_mean_for_equal_paths": {"sign": "All 5 methods with a value have it negative, though they share that assumption.", "range_across_methods_1e-10_m3_C": 0.933, "as_percent_of_their_mean_size": 150.0}, "from_that_mean": {"r²SCAN": {"sign": "as of electrons", "Hall_density_1e22_per_cm3": 7.12, "Hall_density_per_atom": 1.06, "Hall_mobility_for_each_nm_of_path_cm2_V_s": 0.399}, "PBEsol": {"sign": "as of electrons", "Hall_density_1e22_per_cm3": 5.72, "Hall_density_per_atom": 0.85, "Hall_mobility_for_each_nm_of_path_cm2_V_s": 0.557}, "LAK": {"sign": "as of electrons", "Hall_density_1e22_per_cm3": 10.2, "Hall_density_per_atom": 1.51, "Hall_mobility_for_each_nm_of_path_cm2_V_s": 0.264}}, "by_band_in_r²SCAN_for_equal_paths": {"about": "The bands near the Fermi level, upwards in energy, but for those with next to no part. Two that a screw axis sticks together on a face of the zone count as one.", "bands": [{"percent_of_the_conductivity": 52.2, "part_of_the_mean_Hall_coefficient_1e-10_m3_C": 10.0}, {"percent_of_the_conductivity": 47.8, "part_of_the_mean_Hall_coefficient_1e-10_m3_C": -10.8}, {"percent_of_the_conductivity": 0.1, "part_of_the_mean_Hall_coefficient_1e-10_m3_C": -0.055}]}, "magnetoresistance": {"about": "The rise of the resistivity in a field, in % and to no finer than 0.001, for equal paths. It depends only on the field times the path. A mean is over fields and currents along x, y and z. These values have no lab check.", "transverse_mean": {"r²SCAN": {"100 T nm": 3.6, "1000 T nm": 100.0}, "PBEsol": {"100 T nm": 3.4, "1000 T nm": 88.0}, "LAK": {"100 T nm": 3.6, "1000 T nm": 110.0}, "HSE06": {"100 T nm": 4.1, "1000 T nm": 120.0}, "r²SCAN with spin–orbit coupling": {"100 T nm": 3.8, "1000 T nm": 110.0}}, "longitudinal_mean": {"r²SCAN": {"100 T nm": 1.4, "1000 T nm": 28.0}, "PBEsol": {"100 T nm": 1.4, "1000 T nm": 26.0}, "LAK": {"100 T nm": 1.4, "1000 T nm": 28.0}, "HSE06": {"100 T nm": 1.6, "1000 T nm": 31.0}, "r²SCAN with spin–orbit coupling": {"100 T nm": 1.2, "1000 T nm": 23.0}}, "in_r²SCAN_at_100_T_nm": {"field along x": {"current along x": 1.3, "current along y": 4.9, "current along z": 2.2}, "field along y": {"current along x": 3.3, "current along y": 1.7, "current along z": 2.9}, "field along z": {"current along x": 3.4, "current along y": 5.2, "current along z": 1.3}}}, "Fermi_surface": {"r²SCAN": {"rho_lambda_1e-16_ohm_m2": {"along a": 19.9, "along b": 26.2, "along c": 20.8, "mean": 22.0}, "mean_speed_1e5_m_s": 3.56, "ballistic_conductance_1e15_S_m2": {"(001)": 0.352, "(100)": 0.367, "(010)": 0.31, "(110)": 0.322, "(101)": 0.359, "(011)": 0.315, "(111)": 0.322}}, "PBEsol": {"rho_lambda_1e-16_ohm_m2": {"along a": 17.4, "along b": 23.6, "along c": 18.8, "mean": 19.6}, "mean_speed_1e5_m_s": 3.23, "ballistic_conductance_1e15_S_m2": {"(001)": 0.394, "(100)": 0.416, "(010)": 0.348, "(110)": 0.361, "(101)": 0.405, "(011)": 0.35, "(111)": 0.361}}, "LAK": {"rho_lambda_1e-16_ohm_m2": {"along a": 21.3, "along b": 27.8, "along c": 21.4, "mean": 23.1}, "mean_speed_1e5_m_s": 3.71, "ballistic_conductance_1e15_S_m2": {"(001)": 0.339, "(100)": 0.346, "(010)": 0.292, "(110)": 0.303, "(101)": 0.341, "(011)": 0.3, "(111)": 0.305}}, "HSE06": {"rho_lambda_1e-16_ohm_m2": {"along a": 24.2, "along b": 31.3, "along c": 23.5, "mean": 25.9}, "mean_speed_1e5_m_s": 4.59, "ballistic_conductance_1e15_S_m2": {"(001)": 0.305, "(100)": 0.306, "(010)": 0.261, "(110)": 0.268, "(101)": 0.307, "(011)": 0.27, "(111)": 0.272}}, "r²SCAN with spin–orbit coupling": {"rho_lambda_1e-16_ohm_m2": {"along a": 20.9, "along b": 29.3, "along c": 22.4, "mean": 23.7}, "mean_speed_1e5_m_s": 3.33, "ballistic_conductance_1e15_S_m2": {"(001)": 0.325, "(100)": 0.345, "(010)": 0.28, "(110)": 0.294, "(101)": 0.337, "(011)": 0.288, "(111)": 0.296}}}, "at_0_K": {"Hall_coefficient_1e-10_m3_C": {"r²SCAN": {"equal_mean_free_paths": {"field along a": 1.08, "field along b": 2.65, "field along c": -7.42, "mean": -1.23}, "equal_relaxation_times": {"field along a": 1.45, "field along b": -1.99, "field along c": -6.07, "mean": -2.2}}}, "largest_change_of_a_component_with_finer_meshes_and_sheets_in_r²SCAN": {"equal_mean_free_paths": {"1e-10_m3_C": 0.013, "percent_of_the_largest_component": 0.2}, "equal_relaxation_times": {"1e-10_m3_C": 0.02, "percent_of_the_largest_component": 0.3}}}, "copper_calculated_likewise": {"Hall_coefficient_at_295_K_1e-10_m3_C": {"with_the_phonons'_scattering": {"r²SCAN": -0.399, "PBEsol": -0.389, "RPBE": -0.477}, "equal_mean_free_paths": {"r²SCAN": -0.357, "PBEsol": -0.358, "LAK": -0.35, "HSE06": -0.375}, "equal_relaxation_times": {"r²SCAN": -0.452, "PBEsol": -0.453, "LAK": -0.444, "HSE06": -0.472}}, "transverse_magnetoresistance_at_100_T_nm_percent": {"r²SCAN": 0.027, "PBEsol": 0.027, "LAK": 0.027, "HSE06": 0.028}}, "structure_in_r²SCAN": {"conventional_cell": {"lengths_A": [6.556, 3.4679, 7.8375], "angles_deg": [90.0, 90.0, 90.0]}, "primitive_vectors_A": [[6.556, 0.0, 0.0], [0.0, 3.4679, 0.0], [0.0, 0.0, 7.8375]], "fractional_sites": [["Hf", 0.041, 0.25, 0.1684], ["Hf", 0.459, 0.75, 0.6684], ["Hf", 0.959, 0.75, 0.8316], ["Hf", 0.541, 0.25, 0.3316], ["V", 0.1298, 0.25, 0.5575], ["V", 0.3702, 0.75, 0.0575], ["V", 0.8702, 0.75, 0.4425], ["V", 0.6298, 0.25, 0.9425], ["P", 0.2601, 0.25, 0.8618], ["P", 0.2399, 0.75, 0.3618], ["P", 0.7399, 0.75, 0.1382], ["P", 0.7601, 0.25, 0.6382]]}, "notes_on_the_results": {"doubts": ["For a field along at least one axis, the Hall coefficient's sign depends on the scattering.", "In r²SCAN its bands' parts of the mean Hall coefficient for equal paths nearly cancel, so unequal scattering could change even its sign."]}, "run_times": ["r²SCAN relaxation of the crystal, with a search for lower electronic states, in our DFT code (12 atoms): 311 s on 32 vCPUs (Intel Xeon).", "r²SCAN Fermi sheets at 295 K, with their orbits in a magnetic field, in our DFT code (12 atoms): 739 s on 16 vCPUs (Intel Xeon).", "r²SCAN Fermi sheets at 0 K, with their orbits in a magnetic field, in our DFT code, 2 runs (12 atoms): 63 to 94 s each on 16 vCPUs (AMD EPYC, AMD EPYC 9755).", "PBEsol Fermi sheets at 295 K, with their orbits in a magnetic field, in our DFT code (12 atoms): 270 s on 16 vCPUs (Intel Xeon).", "LAK Fermi sheets at 295 K, with their orbits in a magnetic field, in our DFT code (12 atoms): 410 s on 16 vCPUs (AMD EPYC 9755).", "HSE06 Fermi sheets at 295 K, with their orbits in a magnetic field, in our DFT code (12 atoms): 294 s on 16 vCPUs (Intel Xeon).", "r²SCAN with spin–orbit coupling Fermi sheets at 295 K, with their orbits in a magnetic field, in our DFT code, in which at least one calculation stopped for want of memory: 906 s on 16 vCPUs (Intel Xeon).", "r²SCAN with spin–orbit coupling Fermi sheets at 295 K, with their orbits in a magnetic field, in our DFT code (12 atoms): 102 s on 16 vCPUs (AMD EPYC).", "r²SCAN with spin–orbit coupling Fermi sheets at 295 K, for the sum over their triangles, in our DFT code (12 atoms): 134 s on 16 vCPUs (AMD EPYC)."]}